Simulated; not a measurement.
{"formula": "CuMnInTe3", "space_group": "Cm", "property": "magnetic ground state among collinear orders", "method": {"name": "r²SCAN+rVV10", "program": "dft", "known_error": "On insulators without a U in our tests, it told rightly whether a magnet has a net moment or is an antiferromagnet in 124 of 135, missed measured ordered moments by 0.4 μB on average, and gave an order to 9 of 22 that really have none. Its competing phases and elements may have used one too. Put on one zero, their energies agreed within 0.13 meV per atom in nine of ten, but about one magnetic run in fifty ended in another state."}, "notes": ["The moments are spins alone, and a site's is that within a sphere whose radius is about 0.4 of its atom's shortest bond.", "The values with spin–orbit coupling rest on a further run, with no atom moved and the spins started along c. All the others leave it out.", "Without a U, the gap in r²SCAN+rVV10 of a compound with moments on an open d shell can be several times too narrow."], "caution": "Some of these results are doubtful; see the notes after them.", "values": {"magnetic_order": "antiferromagnetic", "kind_of_order_is_decided_in_this_method": true, "net_moment_μB_per_formula_unit": 0.0, "site_moments_μB": {"Mn": [4.31, -4.31]}, "with_spin_orbit": {"sizes_of_spin_moments_μB": {"Mn": 4.3}}, "without_it_on_the_same_k_points": {"sizes_of_spin_moments_μB": {"Mn": 4.31}}, "list_of_orders": [{"order": "the ground state's order (spins opposed in all of the Mn–Mn pairs at 4.42 Å, none at 6.22 Å and half at 7.63 Å)", "energy_meV_per_magnetic_atom": -38}, {"order": "spins opposed in all of the Mn–Mn pairs at 4.42 Å, all at 6.22 Å and half at 7.63 Å", "energy_meV_per_magnetic_atom": -36}, {"order": "spins opposed in none of the Mn–Mn pairs at 4.42 Å, none at 6.22 Å and all at 7.63 Å", "energy_meV_per_magnetic_atom": -10.0}, {"order": "spins opposed in none of the Mn–Mn pairs at 4.42 Å, all at 6.22 Å and none at 7.63 Å", "energy_meV_per_magnetic_atom": -9.3}, {"order": "parallel spins", "energy_meV_per_magnetic_atom": 0}]}, "structure": {"cell": {"a": 14.604, "b": 4.397, "c": 6.221, "beta": 115.18}, "sites": [["Cu", "2a", 0, 0, 0], ["Mn", "2a", 0.3388, 0, 0.3271], ["In", "2a", 0.6647, 0, 0.6404], ["Te", "2a", 0.161, 0, 0.924], ["Te", "2a", 0.4959, 0, 0.2074], ["Te", "2a", 0.8464, 0, 0.5891]], "relaxed_in": "r²SCAN+rVV10", "starting_structure": "a calculated one from the Materials Project"}, "ground_state": {"method": "r²SCAN+rVV10", "program": "dft", "energy_above_hull_meV_per_atom": 24}, "notes_on_the_results": {"notes": ["By their coarse meshes of k-points, the list's energies can be several meV off.", "Spins are opposed in all of the Mn–Mn pairs at 4.40 Å and in none at 6.22 Å. The spins form alternating (110) layers, 4.2 Å apart.", "This is the lowest state found from six collinear starts. The list's distances and energies, per Mn, are from rougher runs with fewer k-points, on the structure relaxed from parallel spins. With the two compared states relaxed and with the full k-points, this state lies 40 meV per Mn below parallel spins. The list leaves out further states, from −8.4 up."]}}